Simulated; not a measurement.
{"formula": "TlHgRhF6", "space_group": "P312", "property": "spin–orbit splittings at the band edges", "method": {"name": "r²SCAN with spin–orbit coupling", "program": "dft", "known_error": "In our tests on 11 semiconductors with no atom heavier than tellurium, r²SCAN's split-off energies were typically 5% under the measured ones (in Carrier and Wei, arXiv:cond-mat/0403409), while its gaps are usually too narrow, and its spin splittings have had only one test against measurement (Sakano et al., arXiv:1205.3005)."}, "notes": ["The bands, and so the gap, were made self-consistent with spin–orbit coupling, with no atom moved.", "Coordinates of k are in the reciprocal axes of the conventional cell.", "The remaining notes are on the crystal's structure and ground state.", "In our tests on compounds of Rh, Ir, Pd, Pt or Au with oxygen or a halogen, the gap in r²SCAN was typically 30 to 50% narrower than HSE06's, which may itself be too wide.", "With spin–orbit coupling a gap in r²SCAN is usually too narrow, so it needn't be nearer the real one than the gap without."], "values": {"r²SCAN_gap_without_the_coupling_eV": 2.01, "r²SCAN_gap_with_the_coupling_eV": 1.84, "valence_top_at": "near k = (0.33, 0.33, 0.21)", "conduction_bottom_at": "near k = (0.67, −0.33, 0.29)", "valence_spin_splitting_meV": 160, "conduction_spin_splitting_meV": 120}, "structure": {"cell": {"a": 5.845, "c": 5.591}, "sites": [["Tl", "1a", 0, 0, 0], ["Hg", "1d", "1/3", "2/3", 0.5], ["Rh", "1f", "2/3", "1/3", 0.5], ["F", "6l", 0.3884, 0.0447, 0.6932]], "relaxed_in": "r²SCAN", "starting_structure": "a calculated one from the Alexandria database"}, "ground_state": {"method": "r²SCAN", "program": "dft", "energy_above_hull_meV_per_atom": 18, "magnetic_order": "none"}, "notes_on_the_results": {"notes": ["Without the coupling, neither edge is a threefold level that lies clear of the other bands, so no split-off energy is given.", "Spins at the valence edge: the band's two branches lie 159 meV apart, with their spins along [0 0 1]. The edge is a valley away from the k-points at which time reversal makes them meet, so it has no linear coefficient. Of such points the band comes nearest to the edge at L, 122 meV lower, near which its branches part by 2αk, with α of 0.22 eV Å roughly along [0 3 −2] and 0.08 across it.", "Spins at the conduction edge: the band's two branches lie 124 meV apart, with their spins along [0 0 1]. The edge is a valley away from the k-points at which time reversal makes them meet, so it has no linear coefficient. Of such points the band comes nearest to the edge at A, 74 meV higher, near which its branches part by 2αk, with α of 0.06 eV Å across [0 0 1] and next to nothing along it."]}, "run_times": {"this_property": ["r²SCAN+SOC single point with band energies (9 atoms, 4×4×4 k-mesh, with a search for the band edges over many further k-points): 9 s on 16 vCPUs (AMD EPYC)."]}}